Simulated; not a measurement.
{"formula": "ZnSnP2", "space_group": "I-42d", "property": "point defect", "of": {"defect": "Al on Sn's site"}, "method": {"name": "r²SCAN supercell at one k-point, searched from several starting structures in PBEsol, corrected for its size, and set against HSE06's band edges", "program": "VASP 6.6.1, with our DFT code for the band edges and the permittivity, and pydefect 0.10.1 for the correction", "known_error": "Twenty-four acceptors' levels were 0.26 eV from measured ones on average, and mostly too deep; formation energies were 0.5 eV off for Schottky and Frenkel pairs, nearly all in halides, and a like calculation of neutral oxygen vacancies was 0.8 eV off."}, "notes": ["Charges from +1 to −1 were calculated, in a supercell of 48 atoms whose images lie 10.6 Å apart. There, at one mean-value k-point, away from Γ, VASP relaxed eight defect structures with PBEsol, and then, with r²SCAN, the best at each charge that the defect held. A relaxation stops, often at its first step in the second functional, once it is predicted to gain under 4 meV more in the first or 8 meV in the second, and that gain is counted. One that runs out of steps may have up to 50 meV left. The size correction (after Kumagai and Oba) uses a static permittivity of 12.7 to 13.0 by axis.", "Only the nearest neighbours are listed, so longer bonds may be left out.", "The remaining notes are on the crystal's structure and ground state.", "The gap in r²SCAN is typically 20 to 30% too narrow, by our tests."], "caution": "Some of these results are doubtful; see the notes after them.", "values": {"host_band_gap_eV": 1.67, "stable_charges": [0, -1], "transition_levels": [{"charges": "0/-1", "above_valence_band_eV": 0.04, "below_conduction_band_eV": 1.63, "kind": "shallow acceptor"}], "formation_energy_with_fermi_level_at_valence_band_top_eV": {"0": 0.78, "-1": 0.82}, "formation_energy_with_fermi_level_in_mid_gap_eV": -0.02, "growth_for_these_energies": {"favours_the_defect": "most", "chemical_potentials_from_elements_at_0_K_eV": {"Al": -1.09, "Sn": -0.1}, "in_equilibrium_with": ["solid ZnP₂ from the Materials Project", "solid AlP from the Materials Project", "solid Zn₃P₂ from the Materials Project"]}}, "structure": {"cell": {"a": 5.65, "c": 11.325}, "sites": [["Zn", "4a", 0, 0, 0], ["Sn", "4b", 0, 0, 0.5], ["P", "8d", 0.2283, 0.25, 0.125]], "relaxed_in": "r²SCAN", "starting_structure": "a calculated one from the Materials Project"}, "ground_state": {"method": "r²SCAN", "program": "our DFT code", "energy_above_hull_meV_per_atom": 0, "magnetic_order": "none"}, "notes_on_the_results": {"notes": ["Aligned by the mean electrostatic potential, HSE06's valence-band top lies 0.28 eV below r²SCAN's, and its conduction-band bottom 0.14 eV above r²SCAN's, whose gap is 1.25 eV with the supercell's settings. These values leave out spin–orbit coupling, which narrows the ground state's gap by 0.02 eV. Unless it is said below, a deep level stays put while those edges move, so its depth changes by that edge's shift.", "The level (0/−1) is shallow: no deeper state of its hole was found by a search that began in PBEsol, and a hydrogen-like model with a calculated band mass of 0.49 free-electron masses binds it by roughly 0.041 eV.", "At a charge of −1, it has 4 P at 2.38 Å, where Sn had 4 P at 2.52 Å.", "With the Fermi level at the valence-band top, the formation energy is 2.06 eV at a charge of +1. By these runs that charge is never stable, and in a larger cell the defect may not keep it.", "With the Fermi level less than 0.85 eV below the conduction-band bottom its energy is below zero, so it would form until it had pushed the Fermi level back."]}, "run_times": {"this_property": ["Our DFT code, r²SCAN single point (8 atoms, 75 k-points): 4 s on 4 vCPUs (AMD EPYC 9R45).", "Our DFT code, HSE06 single point with band energies (8 atoms, 75 k-points, bands at 2 k-points): 29 s on 16 vCPUs (AMD EPYC).", "Our DFT code, r²SCAN single point with band energies (8 atoms, 5×5×5 k-mesh, bands at 4 k-points): 10 s on 4 vCPUs (AMD EPYC).", "Our DFT code, r²SCAN DFPT Γ-point phonons, permittivity and Born charges with their ground state (8 atoms, 147 k-points, 8×8×8 k-mesh for the density and further k-points of its own for the field's response): 30 s on 16 vCPUs (AMD EPYC).", "pydefect, finite-size charge corrections, 7 runs: 2 to 3 s each on 4 vCPUs (AMD EPYC), summing to 15 s.", "Its runs, timed or not, include those on the perfect crystal, and any on an element, but not those behind its hull of competing phases."]}}